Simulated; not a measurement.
{"formula": "CaMg3(CO3)4", "space_group": "R32", "property": "surface energy and band edges", "of": {"face": "(1 1 -2 3)", "terminations": ["half a plane of O, with half a plane of C at 0.72 Å, Ca at 0.82 Å, half a plane of O at 1.03 Å, O at 1.14 Å, O at 1.54 Å, half a plane of Mg at 2.06 Å, C at 2.16 Å, 2 O at 2.31 Å, 2 O (out of 3 O) at 2.53 Å and Mg at 2.89 Å beneath it as cut", "O (out of 3 O), with half a plane of Mg at 0.52 Å, C at 0.61 Å, 2 O at 0.92 Å, half a plane of O at 1.54 Å, O at 1.65 Å, half a plane of C at 1.85 Å, Mg at 1.95 Å, 3 O at 2.30 Å, half a plane of O at 2.50 Å and C at 2.69 Å beneath it as cut"]}, "method": {"name": "r²SCAN on a slab, with HSE06 for the band edges that are marked so", "program": "dft", "known_error": "In our tests on ten faces, ionisation energies were on average 0.4 eV off in HSE06 and 0.8 in r²SCAN, and up to 1.1 and 1.7 too low (MgO), and seven faces' affinities 0.3 and 0.4 eV off on average, and up to 0.9 and 1.2; the surface energy is untested."}, "notes": ["The band edges are the crystal's own, and leave out the face's states in the gap, which either side may hold.", "The cut isn't flat, but goes round some atoms.", "The cut breaks 10.1 Mg–O (2.03 to 2.10 Å) and 3.4 Ca–O (2.40 Å) bonds per nm², for the two new faces together.", "The slab's two sides differ, so its energy and stress are their means, and any pair of numbers is in the order of the terminations.", "The slab is bare and stoichiometric. A learned potential (PET-OMat) chose its cut and starting positions, from which r²SCAN relaxed it, with its middle held. A reconstruction may have been missed.", "The remaining notes are on the crystal's structure and ground state.", "The gap in r²SCAN is typically 20 to 30% too narrow, by our tests."], "caution": "Some of these results are doubtful; see the notes after them.", "values": {"mean_surface_energy_J_per_m2": 0.74, "ionisation_energy_eV": [6.98, 7.03], "electron_affinity_eV": [1.29, 1.34], "ionisation_energy_hse06_eV": [7.93, 7.98], "electron_affinity_hse06_eV": [0.9, 0.95], "filled_surface_states_above_valence_top_eV": 0.64, "mean_tensile_surface_stress_averaged_over_directions_N_per_m": 0.7, "outer_atoms_move_out_from_slab_middle_A": [{"O": -0.23}, {"O": -0.11}]}, "structure": {"cell": {"a": 9.507, "c": 7.773}, "sites": [["Ca", "3a", 0, 0, 0], ["Mg", "9d", 0.5438, 0, 0], ["C", "3b", 0, 0, 0.5], ["C", "9e", 0.4553, 0, 0.5], ["O", "9e", 0.5909, 0, 0.5], ["O", "9e", 0.8649, 0, 0.5], ["O", "18f", 0.0106, 0.2088, 0.1826]], "relaxed_in": "r²SCAN", "starting_structure": "a measured one from the Crystallography Open Database", "slab": {"atoms": 160, "thickness_A": 18.2, "surface_cell": {"a": 6.07, "b": 14.75, "gamma": 84.6}}}, "ground_state": {"method": "r²SCAN", "program": "dft", "energy_above_hull_meV_per_atom": 5, "magnetic_order": "none"}, "notes_on_the_results": {"notes": ["The surface stress isn't converged with thickness: a thinner slab gives 0.9 N/m.", "Another cut of this face gives 0.77 J/m², as the mean of its two sides."]}, "run_times": {"this_property": ["The learned potential PET-OMat, first guess at the structure, which DFT may not use (20 atoms): 13 s on 4 vCPUs (AMD EPYC).", "The learned potential PET-OMat, screening and relaxations of candidate slabs, 3 runs (at most 128 atoms): from 4.8 min (1 face) to 17 min (12 faces) on 16 vCPUs (AMD EPYC), summing to 28 min.", "r²SCAN single point, 13 runs (cell with vacuum): from 18 s (100 atoms, 2 k-points) to 2.1 min (160 atoms, 8 k-points) on 16 vCPUs (AMD EPYC), summing to 13 min.", "r²SCAN single point, 5 runs: from 19 s (20 atoms, 80 k-points) to 98 s (60 atoms, 4 k-points, cell with vacuum) on 4 vCPUs (AMD EPYC), summing to 3.5 min.", "r²SCAN relaxation in a fixed cell, 8 runs (cell with vacuum): from 23 s (40 atoms, 9 k-points, 5 steps) to 2.5 min (160 atoms, 6 k-points, 6 steps) on 16 vCPUs (AMD EPYC), summing to 9.6 min.", "r²SCAN single point with band energies, 4 runs (cell with vacuum): from 61 s (60 atoms, 16 k-points, bands at 20 k-points) to 4.8 min (160 atoms, 8 k-points, bands at 17 k-points) on 16 vCPUs (AMD EPYC), summing to 12 min.", "r²SCAN single point with band energies, 2 runs (20 atoms, bands at 1 k-point): 10 s (3×3×3 k-mesh) and 13 s (54 k-points) on 4 vCPUs (AMD EPYC).", "HSE06 single point with band energies (20 atoms, 3×3×3 k-mesh, bands at 4 k-points): 28 s on 16 vCPUs (AMD EPYC).", "HSE06 single point, 4 runs (cell with vacuum): from 4.2 min (40 atoms, 4 k-points) to 32 min (100 atoms, 2 k-points) on 16 vCPUs (AMD EPYC), summing to 63 min.", "Together these used 34 vCPU-hours.", "These runs were for 4 cuts of its faces together."]}}